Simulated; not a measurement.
{"title": "Dissociative adsorption, on bare wurtzite ZnO(10-10): WF₆ dissociates at its bond to F", "sort": "dissociative adsorption", "process": "Steps of this sort occur in chemical vapour and atomic layer deposition. These molecules and this surface are one of many combinations that were calculated for comparison, and need not be a working process.", "equation": "WF₆ → WF₅* + F*", "notation": "A star marks what is bound to the surface.", "surface": "bare wurtzite ZnO(10-10)", "molecules": ["WF₆, tungsten hexafluoride"], "series": [{"series": "on several surfaces: WF₆ dissociates at its bond to F", "what_changes": "the surface", "here": "bare wurtzite ZnO(10-10)"}, {"series": "on bare wurtzite ZnO(10-10): WF₆ loses one F after another, the first as it arrives from the gas", "what_changes": "the number of ligands already lost", "here": 0}], "method": {"slab": "The slab was cut from the bulk crystal, with 4 bilayers, of which the lowest 2 are held. Its back is bare and relaxed. The cell has r²SCAN+rVV10's own lattice constants. For this record DFT relaxed all but the 64 held atoms of the slab's 128 (Zn₆₄O₆₄), in a periodic cell of 12.90 by 10.39 Å at 90° (1.34 nm²) that is 25 Å high.", "dft": "Plane-wave PAW DFT in our DFT code, with a cutoff of 570 eV (around which the plane waves fade out), the Γ point alone, Gaussian smearing of 0.01 eV and a dipole correction. Each gas is one molecule in a box, at the same cutoff. Structures were converged on r²SCAN+rVV10's own forces, to 0.03 eV/Å unless a doubt says otherwise, by our optimiser, in which a learned potential only chooses the next point. Each energy is then a single point with a search for lower electronic states, magnetic ones included. The values in HSE06-D3(BJ), rev-vdW-DF2, RPBE and ωB97M-V are such single points on r²SCAN+rVV10's structures, and not those methods' own minima or saddles. RPBE has no dispersion term, so can put a state that dispersion binds, as it does a large adsorbed molecule, far too high.", "search": "Paths were searched with the potential PET-MAD (PET-MAD-S 1.6, learned from r²SCAN without spin), with D3(BJ) added. From 8 choices of reacting atoms it relaxed 207 poses with the bonds half made, tried to climb from 26 of them to saddles, and drove the bonds from 20 other starts, and found 19 paths, repeats included. The choices were of these sorts: with the molecule's W brought to an O atom bonded to three Zn, and its F to a Zn atom bonded to three O, across the bond between those; with the molecule's W brought to an O atom bonded to three Zn, and its F to a Zn atom bonded to three O; with the molecule's W brought to an O atom bonded to four Zn, and its F to a Zn atom bonded to three O, across the bond between those. A second learned potential made 152 further searches for saddles and relaxed 200 poses of the adsorbed gas. The path that is given began as the second potential's proposal. 6 of the lowest paths were then tried in DFT. The record gives one that runs downhill from the gas if there is one, and otherwise the lowest, preferring those without side reactions. Each saddle has a negative curvature in DFT, and was followed down on both sides. A lower path, or another reaction altogether, may exist. Any barrier between the gas and the path's start wasn't searched for in DFT.", "zero_point_terms": "They are harmonic, from the vibrations of 15 atoms at and around the reacting bonds, with all the others held. Each is for r²SCAN+rVV10's own states, and needn't suit a method whose value is between others.", "warnings": "The optimiser's points go through the program's interface for dynamics, which can warn of a trajectory's energy whenever the search jumps to an unrelated structure. A real change of electronic state at a given structure shows against its single point, and is then listed as a doubt."}, "known_errors": ["This sort of step missed our check against measurements. Against 2 measured activation energies of water's and methanol's sticking on Si(001), with zero-point terms added, r²SCAN+rVV10 was off by 0.45 eV on average (123% of their mean size), and too low in each. On the same structures the error was 0.27 eV (74%) in HSE06-D3(BJ), 0.33 eV (92%) in rev-vdW-DF2, 0.15 eV (40%) in RPBE. An apparent activation energy of sticking is only a rough measure of the saddle's energy from the gas. No precursor was checked.", "In 97 random steps of this kind, searched with one potential, a second search with twice the tries found a path more than 0.1 eV lower, or one with no barrier, in 16, where barriers averaged 0.9 eV. Three slower ones hadn't ended, and neither search can find a mechanism that wasn't among its routes.", "On our structures, mostly of non-metals, VASP's single points repeated 133 of r²SCAN+rVV10's barriers to 0.008 eV on average (1% of their mean size), and 159 reaction energies to 0.012 eV (1%). A finer k-mesh moved such values by under 0.01 eV on average (under 1%), and by 0.17 eV at most.", "Energies are electronic ones, extrapolated to no smearing, with no zero-point, thermal or entropy terms and no spin–orbit coupling. They hold for this slab and coverage, and the slab's size wasn't varied for this case."], "reacting_bonds": {"site_and_mechanism": "with the molecule's W brought to an O atom bonded to three Zn, and its F to a Zn atom bonded to three O", "bonds_to_form": ["W129–O128", "F130–Zn114"], "bonds_to_break": ["W129–F130"]}, "outcome": "One saddle was found on the path.", "values": [{"quantity": "barrier", "definition": "The energy of the saddle less that of the path's start.", "eV": {"r²SCAN+rVV10": 0.37, "HSE06-D3(BJ)": 0.31, "rev-vdW-DF2": 0.24, "RPBE": 0.03, "ωB97M-V": 0.38}, "agreement": "The slab's 4 methods with dispersion span 0.14 eV, or 38% of r²SCAN+rVV10's value.", "zero_point_term_to_add_eV": {"r²SCAN+rVV10": -0.02}}, {"quantity": "saddle's energy from the gas", "definition": "The energy of the saddle less that of the reactants apart. It's negative where the saddle lies below the gas's level.", "eV": {"r²SCAN+rVV10": -1.78, "HSE06-D3(BJ)": -1.75, "rev-vdW-DF2": -1.31, "RPBE": -0.42, "ωB97M-V": -1.88}, "agreement": "The slab's 4 methods with dispersion agree on the sign, and span 0.57 eV, or 32% of r²SCAN+rVV10's value. RPBE, without dispersion, has the same sign as r²SCAN+rVV10.", "zero_point_term_to_add_eV": {"r²SCAN+rVV10": 0.0}}, {"quantity": "reverse barrier", "definition": "The energy of the saddle less that of the path's end.", "eV": {"r²SCAN+rVV10": 0.16, "HSE06-D3(BJ)": 0.17, "rev-vdW-DF2": 0.2, "RPBE": 0.3, "ωB97M-V": 0.15}, "agreement": "The slab's 4 methods with dispersion span 0.05 eV, or 31% of r²SCAN+rVV10's value.", "zero_point_term_to_add_eV": {"r²SCAN+rVV10": 0.0}}, {"quantity": "adsorption energy", "definition": "The energy of the path's start less that of the reactants apart. It's negative where the gas binds. The value includes a change of the surface's own, in which Zn120–O128 parted. Only places near the reacting sites were searched.", "eV": {"r²SCAN+rVV10": -2.15, "HSE06-D3(BJ)": -2.06, "rev-vdW-DF2": -1.55, "RPBE": -0.45, "ωB97M-V": -2.26}, "agreement": "The slab's 4 methods with dispersion agree on the sign, and span 0.71 eV, or 33% of r²SCAN+rVV10's value. RPBE, without dispersion, has the same sign as r²SCAN+rVV10.", "zero_point_term_to_add_eV": {"r²SCAN+rVV10": 0.02}}, {"quantity": "reaction energy", "definition": "The energy of the path's end less that of the reactants apart. It's negative where the step releases energy. The product is the minimum in which this path ends, and may not be the lowest.", "eV": {"r²SCAN+rVV10": -1.94, "HSE06-D3(BJ)": -1.92, "rev-vdW-DF2": -1.51, "RPBE": -0.72, "ωB97M-V": -2.02}, "agreement": "The slab's 4 methods with dispersion agree on the sign, and span 0.51 eV, or 26% of r²SCAN+rVV10's value. RPBE, without dispersion, has the same sign as r²SCAN+rVV10.", "zero_point_term_to_add_eV": {"r²SCAN+rVV10": 0.0}}], "rate_constants": {"about": "log₁₀ of rates in s⁻¹ over one saddle at one site, by harmonic transition-state theory. Each takes its method's energies, and r²SCAN+rVV10's quantum vibrations of the atoms that the zero-point terms cover, with those under 50 cm⁻¹ raised to that. The spread is that of the methods with dispersion. It isn't the whole error, since tunnelling, other paths, anharmonic motion and the other atoms' entropy are left out. None is given where a barrier is too low for the theory, or from a molecule that the method binds by under 3kT. They haven't been checked against measurements, and aren't rates of growth or etching.", "tables": [{"of": "From the path's start over the saddle. The molecule can desorb instead, so this doesn't rank gases by how readily they react.", "rates": [{"celsius": 100, "log10_per_second": {"r²SCAN+rVV10": 8.1, "HSE06-D3(BJ)": 8.9, "rev-vdW-DF2": 9.9, "RPBE": null, "ωB97M-V": 8.0}, "spread_in_decades": 1.9}, {"celsius": 200, "log10_per_second": {"r²SCAN+rVV10": 9.1, "HSE06-D3(BJ)": 9.8, "rev-vdW-DF2": 10.6, "RPBE": null, "ωB97M-V": 9.1}, "spread_in_decades": 1.5}, {"celsius": 300, "log10_per_second": {"r²SCAN+rVV10": 9.8, "HSE06-D3(BJ)": 10.4, "rev-vdW-DF2": 11.0, "RPBE": null, "ωB97M-V": 9.8}, "spread_in_decades": 1.2}, {"celsius": 400, "log10_per_second": {"r²SCAN+rVV10": 10.3, "HSE06-D3(BJ)": 10.8, "rev-vdW-DF2": 11.3, "RPBE": null, "ωB97M-V": 10.3}, "spread_in_decades": 1.0}]}, {"of": "Backwards from the path's end over the saddle.", "rates": [{"celsius": 100, "log10_per_second": {"r²SCAN+rVV10": 10.0, "HSE06-D3(BJ)": 9.9, "rev-vdW-DF2": 9.5, "RPBE": 8.1, "ωB97M-V": 10.2}, "spread_in_decades": 0.7}, {"celsius": 200, "log10_per_second": {"r²SCAN+rVV10": 10.5, "HSE06-D3(BJ)": 10.4, "rev-vdW-DF2": 10.1, "RPBE": 9.0, "ωB97M-V": 10.6}, "spread_in_decades": 0.5}, {"celsius": 300, "log10_per_second": {"r²SCAN+rVV10": 10.8, "HSE06-D3(BJ)": 10.7, "rev-vdW-DF2": 10.4, "RPBE": 9.5, "ωB97M-V": 10.9}, "spread_in_decades": 0.5}, {"celsius": 400, "log10_per_second": {"r²SCAN+rVV10": 11.0, "HSE06-D3(BJ)": 11.0, "rev-vdW-DF2": 10.7, "RPBE": 9.9, "ωB97M-V": 11.1}, "spread_in_decades": 0.4}]}]}, "notes": ["A separate search over sites and conformers found no product of this equation alone that lies more than 0.05 eV below this path's.", "HSE06-D3(BJ)'s values are less sure, since the program warned of the path's end (dispersion reference change)."], "states": {"about": "All of these are r²SCAN+rVV10's, unless a key names another method. An atom's number is its place in the cell, and a bonded neighbour is any atom within about 1.3 times the sum of the covalent radii, which at a saddle can be a mere contact. Energies count from the surface before the step, with any arriving gas far away. An imaginary wavenumber is from DFT's curvature along a direction that the optimiser's model gave, so its size is a lower limit. A slab's gap and edges are those of the whole thin slab at its k-points, surface states and underside included, so they aren't the material's own. Where a molecule has no bound empty level, its LUMO is a state of its box. The dipole is the whole cell's, and is positive where its positive end is on top.", "in_order": [{"state": "the surface before the step", "is": "a minimum", "bonded_neighbours_Å": {"Zn114": "O122 1.84, O106 1.91, O108 1.91", "O128": "Zn120 1.84, Zn98 1.91, Zn104 1.91"}, "bader_charges_e": {"Zn114": 1.25, "O128": -1.25}, "gap_eV": {"r²SCAN+rVV10": 1.26, "HSE06-D3(BJ)": 2.55}, "band_edges_from_the_vacuum_eV": {"r²SCAN+rVV10": {"highest_filled": -5.89, "lowest_empty": -4.63}, "HSE06-D3(BJ)": {"highest_filled": -6.7, "lowest_empty": -4.15}}, "dipole_e_Å": -0.01}, {"state": "the arriving gas", "is": "a molecule of WF₆", "lengths_Å": {"W129–F130": 1.84}, "bonded_neighbours_Å": {"W129": "F135 1.84, F134 1.84, F133 1.84, F130 1.84, F131 1.84, F132 1.84", "F130": "W129 1.84"}, "bader_charges_e": {"W129": 3.51, "F130": -0.58}, "homo_lumo_gap_eV": {"r²SCAN+rVV10": 5.94, "HSE06-D3(BJ)": 7.39}}, {"state": "the path's start", "is": "a minimum", "energy_eV": -2.15, "lengths_Å": {"W129–O128": 1.83, "F130–Zn114": 2.67, "W129–F130": 2.04}, "bonded_neighbours_Å": {"Zn114": "O122 1.85, O106 1.91, O108 1.95", "O128": "W129 1.83, Zn98 2.04, Zn104 2.04", "W129": "O128 1.83, F134 1.84, F133 1.84, F131 1.86, F135 2.03, F132 2.04, F130 2.04", "F130": "W129 2.04, Zn120 2.10"}, "bader_charges_e": {"Zn114": 1.28, "O128": -1.13, "W129": 3.38, "F130": -0.71, "sum over the atoms from the gas": -0.51}, "gap_eV": {"r²SCAN+rVV10": 1.3, "HSE06-D3(BJ)": 2.59}, "dipole_e_Å": -0.51, "other_bonds_since_the_reactants": "Zn119–F135, Zn120–F130 and Zn120–F132 formed, and Zn120–O128 parted"}, {"state": "the saddle", "is": "a saddle", "energy_eV": -1.78, "lengths_Å": {"W129–O128": 1.81, "F130–Zn114": 2.73, "W129–F130": 2.74}, "angles_deg": {"F130–W129–O128": 70, "W129–F130–Zn114": 114}, "imaginary_wavenumber_per_cm": 96, "bonded_neighbours_Å": {"Zn114": "O122 1.85, O106 1.90, O108 1.99", "O128": "W129 1.81, Zn104 2.06, Zn98 2.06", "W129": "O128 1.81, F134 1.83, F132 1.83, F131 1.87, F133 1.88, F135 2.00", "F130": "Zn120 1.85"}, "bader_charges_e": {"Zn114": 1.29, "O128": -1.11, "W129": 3.39, "F130": -0.76, "sum over the atoms from the gas": -0.49}, "gap_eV": {"r²SCAN+rVV10": 1.3, "HSE06-D3(BJ)": 2.6}, "dipole_e_Å": -0.56, "other_bonds_since_the_reactants": "Zn119–F135, Zn120–O127 and Zn120–F130 formed, and Zn120–O128 parted"}, {"state": "the path's end", "is": "a minimum", "energy_eV": -1.94, "lengths_Å": {"W129–O128": 1.81, "F130–Zn114": 2.09, "W129–F130": 3.5}, "bonded_neighbours_Å": {"Zn114": "O122 1.89, O106 1.95, O108 2.05, F130 2.09", "O128": "W129 1.81, Zn104 2.09, Zn98 2.10", "W129": "O128 1.81, F134 1.83, F132 1.84, F133 1.87, F131 1.87, F135 1.95", "F130": "Zn120 1.90, Zn114 2.09"}, "bader_charges_e": {"Zn114": 1.34, "O128": -1.11, "W129": 3.39, "F130": -0.75, "sum over the atoms from the gas": -0.49}, "gap_eV": {"r²SCAN+rVV10": 1.3, "HSE06-D3(BJ)": 2.56}, "dipole_e_Å": -0.46, "other_bonds_since_the_reactants": "Zn119–F135, Zn120–O127 and Zn120–F130 formed, and Zn120–O128 parted"}]}, "structures": {"about": "Positions in Å of the reacting groups and the atoms that hold them, with the vacuum along +z. The slab is periodic in its plane, so two bonded atoms may be printed a cell apart. The minima and saddles are r²SCAN+rVV10's.", "the path's start": "Zn98 0.07 10.46 14.36; Zn104 -3.29 10.46 14.35; O106 -0.02 7.09 14.35; O108 3.17 7.16 14.41; Zn114 1.52 7.96 15.07; Zn119 -1.61 13.23 15.32; Zn120 -1.61 7.09 15.47; O122 1.59 9.80 15.24; O128 -1.62 9.85 15.34; W129 -1.63 9.85 17.17; F130 -0.47 8.20 16.84; F131 -1.63 9.11 18.88; F132 -2.81 8.23 16.83; F133 -3.31 10.45 17.63; F134 0.06 10.43 17.63; F135 -1.61 11.86 16.90", "the saddle": "Zn98 0.04 10.45 14.40; Zn104 -3.31 10.49 14.37; O106 0.03 7.05 14.27; O108 3.14 7.16 14.44; Zn114 1.45 7.95 15.14; Zn119 -1.57 13.28 15.26; Zn120 -1.54 6.93 15.47; O122 1.56 9.80 15.29; O128 -1.66 10.12 15.53; W129 -1.79 10.38 17.32; F130 -0.71 7.91 16.80; F131 -1.97 10.94 19.09; F132 -2.85 8.94 17.72; F133 -3.38 11.35 17.06; F134 -0.02 10.17 17.74; F135 -1.14 12.24 16.96", "the path's end": "Zn98 0.05 10.42 14.39; Zn104 -3.31 10.48 14.38; O106 0.03 7.05 14.16; O108 3.10 7.16 14.50; Zn114 1.37 7.88 15.32; Zn119 -1.56 13.31 15.17; Zn120 -1.46 6.92 15.45; O122 1.55 9.76 15.29; O128 -1.65 10.15 15.60; W129 -1.82 10.54 17.36; F130 -0.17 7.53 16.70; F131 -2.00 11.07 19.14; F132 -2.56 8.91 17.76; F133 -3.48 11.36 17.11; F134 -0.07 10.16 17.75; F135 -1.19 12.36 16.99"}, "run_times": ["search for the step's paths with the learned potential PET-MAD and D3(BJ) (135 atoms): 4,041 s on 16 vCPUs (AMD EPYC).", "first guesses at the step's saddles with the learned potential PET-MAD and D3(BJ) (135 atoms): 273 s on 16 vCPUs (AMD EPYC).", "searches for saddles and their ends with a learned potential, and not DFT, 3 runs (135 atoms): 18 to 223 s each on one shared H100.", "turning groups about their bonds, with no energies: 4 s on 4 vCPUs (AMD EPYC).", "relaxations with a learned potential, and not DFT, 2 runs (135 atoms): 36 to 61 s each on one shared H100.", "checks of the proposed structures with the learned potential PET-MAD and D3(BJ), 2 runs (135 atoms): 18 to 216 s each on 8 vCPUs (Intel Xeon).", "r²SCAN+rVV10 relaxation in our DFT code, with the learned potential PET-MAD choosing the steps, 8 runs (128 to 135 atoms): 47 to 136 s each on 16 vCPUs (AMD EPYC, Intel Xeon).", "r²SCAN+rVV10 single point in our DFT code, with a search for lower electronic states, 11 runs (128 to 135 atoms): 73 to 204 s each on 16 vCPUs (AMD EPYC, AMD EPYC 9755, Intel Xeon, Intel Xeon 6975P-C).", "r²SCAN+rVV10 relaxation of a molecule in our DFT code, with the learned potential PET-MAD choosing the steps (7 atoms): 19 s on 8 vCPUs (AMD EPYC).", "r²SCAN+rVV10 single point of a molecule in our DFT code, with a search for lower electronic states (7 atoms): 31 s on 8 vCPUs (AMD EPYC).", "r²SCAN+rVV10 search for saddles and their ends in our DFT code, with the learned potential PET-MAD choosing the steps (135 atoms): 920 s on 16 vCPUs (AMD EPYC).", "search for the lowest product with the learned potential PET-MAD and D3(BJ) (135 atoms): 363 s on 16 vCPUs (Intel Xeon).", "rev-vdW-DF2 single point of a molecule in our DFT code, with a search for lower electronic states (7 atoms): 14 s on 8 vCPUs (AMD EPYC).", "RPBE single point of a molecule in our DFT code, with a search for lower electronic states (7 atoms): 11 s on 8 vCPUs (AMD EPYC).", "HSE06-D3(BJ) single point of a molecule in our DFT code, with a search for lower electronic states (7 atoms): 12 s on one H200.", "ωB97M-V single point of a molecule in our DFT code, with a search for lower electronic states (7 atoms): 14 s on one H200.", "rev-vdW-DF2 single point in our DFT code, with a search for lower electronic states (128 atoms): 95 s on 16 vCPUs (Intel Xeon).", "RPBE single point in our DFT code, with a search for lower electronic states (128 atoms): 54 s on 16 vCPUs (AMD EPYC).", "HSE06-D3(BJ) single point in our DFT code, with a search for lower electronic states (128 atoms): 472 s on 16 vCPUs (Intel Xeon 6975P-C).", "ωB97M-V single point in our DFT code, with a search for lower electronic states (128 atoms): 33 s on one H100.", "rev-vdW-DF2 single points on 3 structures in our DFT code, with a search for lower electronic states (135 atoms): 327 s on 16 vCPUs (Intel Xeon).", "RPBE single points on 3 structures in our DFT code, with a search for lower electronic states (135 atoms): 169 s on 16 vCPUs (Intel Xeon).", "HSE06-D3(BJ) single points on 3 structures in our DFT code, with a search for lower electronic states (135 atoms): 67 s on one H100.", "ωB97M-V single points on 3 structures in our DFT code, with a search for lower electronic states (135 atoms): 84 s on one H100.", "r²SCAN+rVV10 force constants by finite differences in our DFT code, 4 runs (128 to 135 atoms): 879 to 1,722 s each on 16 vCPUs (AMD EPYC, Intel Xeon).", "r²SCAN+rVV10 force constants by finite differences in our DFT code (7 atoms): 131 s on 8 vCPUs (AMD EPYC)."]}